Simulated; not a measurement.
{"formula": "Sr3AlSb3", "space_group": "Cmce", "property": "point defect", "of": {"defect": "La on Sr's site", "site": ["Sr", "16g", 0.1758, 0.1968, 0.8703]}, "method": {"name": "HSE06 supercell at one k-point, with the atoms held where r²SCAN+rVV10 left them after a search in PBEsol, and corrected for its size", "program": "VASP 6.6.1, with our DFT code for the band gap and the permittivities, and pydefect 0.10.1 for the correction", "known_error": "Twenty donors' levels were 0.13 eV from measured ones on average, but the eight deeper than 0.1 eV were 0.3 off and the worst 1.2."}, "notes": ["Where La has a partly filled d or f shell, its levels are less sure, since its structures and spins are r²SCAN's, and a hybrid too can misplace such a shell.", "A DX centre isn't ruled out, since the search has missed that deep state of charge −1 in other such donors. Only the nearest neighbours are listed, so longer bonds may be left out.", "The remaining notes are on the crystal's structure and ground state.", "Without spin–orbit coupling, a narrow gap in r²SCAN+rVV10 of a compound of Sb, Te, Hg or Tl can be too wide as well as too narrow.", "With spin–orbit coupling a gap in r²SCAN+rVV10 is usually too narrow, so it needn't be nearer the real one than the gap without."], "caution": "Some of these results are doubtful; see the notes after them.", "structure": {"cell": {"a": 20.421, "b": 6.906, "c": 13.524}, "sites": [["Sr", "8f", 0, 0.1888, 0.1466], ["Sr", "16g", 0.1758, 0.1968, 0.8703], ["Al", "8d", 0.4138, 0, 0], ["Sb", "8f", 0, 0.2125, 0.3929], ["Sb", "16g", 0.1605, 0.2115, 0.6223]], "relaxed_in": "r²SCAN+rVV10", "starting_structure": "a calculated one from the Materials Project"}, "values": {"host_band_gap_eV": 1.02, "stable_charges": null, "transition_levels": [{"charges": "+1/0", "above_valence_band_eV": null, "below_conduction_band_eV": null}]}, "ground_state": {"method": "r²SCAN+rVV10", "program": "our DFT code", "energy_above_hull_meV_per_atom": 0, "magnetic_order": "none"}, "notes_on_the_results": {"notes": ["Charges from +1 to −3 were calculated, in a supercell of 56 atoms whose images lie 10.8 Å apart. There, at one k-point, VASP relaxed 17 defect structures with PBEsol, and then, with r²SCAN+rVV10, the best at each charge that the defect held. A relaxation stops, often at its first step in the second functional, once it is predicted to gain under 4 meV more in the first or 8 meV in the second, and that gain is counted. One that runs out of steps may have up to 50 meV left. The size correction (after Kumagai and Oba) uses a static permittivity of 15.0 to 16.7 by axis. Of two sites it is on the one that is lowest at a charge of +1, by 0.08 eV in PBEsol. Its other charges were started only there, and on another site its levels may differ.", "VASP then ran HSE06 on four of the defect's structures and on the perfect cell, with the atoms held. Those are the states that were stable in r²SCAN or might become so, and the hybrid hasn't tested any other charge. The valence-band top is the perfect cell's highest level, moved by r²SCAN's step from its k-point to the true top, and the gap of 1.0 eV is HSE06's by our DFT code. These values leave out spin–orbit coupling, which narrows the ground state's gap by 0.18 eV.", "The study in r²SCAN has these doubts. At a charge of 0 the electron settles on La, whose empty 4f levels r²SCAN puts too low, so that charge's energy and levels aren't settled. The hybrid ran only on its structures, so a level beside a charge of 0 isn't settled here either.", "As the Fermi level rises through the gap, the defect's charge seems to go from +1 to 0. (+1/0) is shallow: no deeper state of its electron was found, and a hydrogen-like model with a calculated band mass of 0.46 free-electron masses binds it by roughly 0.025 eV. No negative state was found to be stable in the gap (but no starting structure put a second electron into the first one's distortion).", "Counting from the valence-band top, the study from r²SCAN+rVV10's energies, in the same gap, has (+1/0) at 0.96 eV. Not all of that study's levels are settled.", "At a charge of +1, it has 6 Sb at 3.25 to 3.65 Å, 1 Al at 3.26 Å and 3 Sr at 4.49 to 4.54 Å, where Sr had 1 Al at 3.29 Å, 6 Sb at 3.35 to 3.66 Å and 3 Sr at 4.44 to 4.48 Å.", "The remaining notes are on the crystal's structure and ground state.", "The ground state's band edges weren't searched for again with spin–orbit coupling, so its gap with that may be too wide."]}, "run_times": {"this_property": ["Our DFT code, r²SCAN single point (28 atoms, 12 k-points): 20 s on 4 vCPUs (Intel Xeon).", "Our DFT code, r²SCAN single point (28 atoms, 48 k-points): 72 s on 16 vCPUs (Intel Xeon).", "Our DFT code, r²SCAN single point with band energies, 3 runs (28 atoms): from 20 s (45 k-points, bands at 4 k-points) to 64 s (45 k-points, bands at 49 k-points) on 16 vCPUs (Intel Xeon), summing to 1.9 min.", "Our DFT code, HSE06 single point (28 atoms, 6 k-points): 78 s on 32 vCPUs (Intel Xeon).", "Our DFT code, r²SCAN DFPT Γ-point phonons, permittivity and Born charges with their ground state (28 atoms, 45 k-points, 128-point k-mesh for the field's response in a reduced basis): 33 min on 32 vCPUs (Intel Xeon).", "pydefect, finite-size charge corrections, 25 runs: 2 to 3 s each on 4 vCPUs (AMD EPYC), summing to 57 s.", "Its runs, timed or not, include those on the perfect crystal, and the semilocal search for the defect's structures."]}}